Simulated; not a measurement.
{"property": "XPS core-level shifts at a defect", "host": "Hf₀.₅Zr₀.₅O₂ in hafnia's polar orthorhombic form, with Hf and Zr in alternate (001) planes", "formula": "HfZrO4", "space_group": "Pc", "defect": "Si on a site of Hf next to an interstitial O", "symbol": "Si_Hf–O_i(-2)", "charge": -2, "series": ["Core-level shifts of Si in Hf₀.₅Zr₀.₅O₂ in hafnia's polar orthorhombic form, with Hf and Zr in alternate (001) planes", "Core-level shifts of the host's atoms around a guest on a site of Hf next to an interstitial O in Hf₀.₅Zr₀.₅O₂ in hafnia's polar orthorhombic form, with Hf and Zr in alternate (001) planes"], "method": "Every value is calculated by DFT, and not measured, in the plane-wave PAW program VASP 6.6.1. The cell has 144 sites, on a lattice from r²SCAN in our DFT code, with one mean-value k-point, a cutoff of 410 eV and the PAW files Hf_sv_GW, O, Si_GW and Zr_sv. The start is the lowest state of this charge in an earlier search of many sites, shapes and spins, in r²SCAN and HSE06. Its relaxation is in the meta-GGA r²SCAN, as a closed shell. That state's bonds, charges and core levels are used to choose at most three atoms, within 5.5 Å of the defect. On that structure, r²SCAN, the screened hybrid HSE06 and the GGA PBEsol give each one's binding energy as the difference of two total energies (ΔSCF), without and with a whole core hole. Its electron leaves the cell, the valence electrons relax, and the atoms and the other core electrons are held. The hole has no spin, and there is no spin–orbit coupling. Such an energy holds a constant of the PAW file, so only its shift is given, from a reference in the same supercell. Our own code aligns each cell with the perfect one by its far atoms' core levels, and takes out the potential of a charged defect's images, as Kumagai and Oba's point charges (Phys. Rev. B 89, 195205) in the crystal's calculated static permittivity. Bader charges are from critic2, with the smooth valence density summed in the whole density's basins, so they can differ from all-electron ones. The warm-ups start from neutral atoms' density, which in a charged cell draws a harmless warning from VASP's mixer (BRMIX).", "definitions": "A positive shift is to a higher binding energy. It's that between two peaks of one sample, with one Fermi level, in the limit of few defects. A defect that moves the Fermi level also moves all the peaks together, which isn't counted. A charged defect's own potential is counted, with no screening by free carriers or by a nearby defect of the other sign. The initial-state part is from the Kohn–Sham core level in the ground state, and the screening part is the rest, which is negative where the electrons screen the hole better than at the reference. The final state is the one that an SCF with a closed shell reached, and there are no satellites, widths or intensities. Few atoms lie beside a dilute defect, so a shift doesn't show that its peak could be seen. A small v is a vacancy.", "lab_check": "This method missed its lab check, whose mark was a mean miss of 25%. On 36 shifts of a host's atom with one or two known bonds changed, r²SCAN's mean miss was 0.63 eV, or 56% of the measured shifts' mean size (59% in HSE06 and 52% in PBEsol). Of the 34 that were measured at 0.3 eV or more, it gave 33 the right sign and 1 almost no shift, but it gave the smaller shift of Si–H in silicon the wrong sign. All are lines of O, C, Si, Ge or As, so no metal's line was checked, and none was measured at a lone defect in a bulk crystal. They are of the same bond at a surface, at an interface or in a film, where its strain, screening and charge differ. Our shift was too large in 13 of the 14 where our defect was charged (mostly O–H), and too small in 15 of the 22 where it was neutral. On 6 shifts between two forms of a guest, mostly in heavily doped or implanted samples, r²SCAN's mean miss was 2.55 eV (89%), with every sign right. Most of that miss is from two shifts in SiO₂ between forms of opposite charge, which it made about 2.5 times too large.", "known_error": "In our tests in r²SCAN, a cell about twice as large moved 35 shifts at 16 charged defects by a mean 0.02 eV (1.5% of their mean size) and at most 0.08, and 12 shifts at 6 neutral ones by a mean 0.04 eV (6%) and at most 0.15, at a deep defect in silicon. A cutoff of 600 eV with harder PAW files for the light elements moved 20 shifts by a mean 0.01 eV (0.7%). Like atoms' core levels in the perfect cells differ by up to 0.04 eV, and mostly by under 0.01, so a shift of under 0.1 eV means little. Searching 61 defects again, with three times the random moves, found a lower state at 7 of their 183 stable charges (4%).", "notes": ["In our tests on a few gas molecules, the frozen core of this PAW file for Si made Si 2p shifts about 10% larger than all-electron ΔSCF's in PySCF with bonds to F or Cl, and about 20% with bonds to O.", "In our tests on a few gas molecules, this PAW file for Hf, with its frozen core, made Hf 4f shifts from the HfO₂ molecule's line about 0.3 eV (19%) larger than all-electron ΔSCF's in PySCF."], "lines": [{"line": "Si 2p", "atom": "Si3", "which": "the defect's own Si", "neighbours_in_r²SCAN": "4 O at 1.66 to 1.70 Å", "Bader_charge_in_r²SCAN_e": 3.17, "against": "the line of Si_Hf(0) in the same crystal", "shift_eV": {"r²SCAN": -0.59, "HSE06": -0.64, "PBEsol": -0.58}, "agreement_between_methods": "The three methods agree on the sign. They span 0.06 eV, or 10% of their mean size.", "parts_in_r²SCAN_eV": {"initial_state": -0.52, "screening": -0.07}, "alignment_and_images_included_in_r²SCAN_eV": -0.21, "reference_sites_in_r²SCAN": [{"neighbours": "4 O at 1.62 to 1.71 Å and 1 Zr at 2.93 Å", "Bader_charge_e": 3.17}]}, {"line": "O 1s", "atom": "O4", "which": "part of the defect itself, on no site of O's own or sharing one", "neighbours_in_r²SCAN": "1 Si at 1.66 Å, 1 Hf at 2.18 Å and 1 Zr at 2.24 Å", "Bader_charge_in_r²SCAN_e": -1.48, "against": "the mean line of O's sites in the perfect crystal", "shift_eV": {"r²SCAN": -0.14, "HSE06": -0.18, "PBEsol": -0.15}, "agreement_between_methods": "The three methods agree on the sign. They span 0.04 eV, or 26% of their mean size.", "parts_in_r²SCAN_eV": {"initial_state": -0.55, "screening": 0.41}, "alignment_and_images_included_in_r²SCAN_eV": -0.27, "reference_sites_in_r²SCAN": [{"share": 0.25, "neighbours": "2 Hf at 2.12 to 2.24 Å and 2 Zr at 2.15 to 2.26 Å", "Bader_charge_e": -1.34, "shift_from_the_mean_eV": 0.21}, {"share": 0.25, "neighbours": "2 Hf at 2.13 to 2.25 Å and 2 Zr at 2.13 to 2.26 Å", "Bader_charge_e": -1.34, "shift_from_the_mean_eV": 0.23}, {"share": 0.25, "neighbours": "2 Hf at 2.04 to 2.13 Å and 1 Zr at 2.17 Å", "Bader_charge_e": -1.32, "shift_from_the_mean_eV": -0.22}, {"share": 0.25, "neighbours": "2 Zr at 2.04 to 2.16 Å and 1 Hf at 2.13 Å", "Bader_charge_e": -1.32, "shift_from_the_mean_eV": -0.22}]}, {"line": "Hf 4f", "atom": "Hf12", "which": "the Hf whose bonds the defect changes most, or one of several such, which is on or near a site of its own, 2.2 Å from the nearest part of the defect", "neighbours_in_r²SCAN": "8 O at 2.05 to 2.34 Å", "Bader_charge_in_r²SCAN_e": 2.65, "against": "the line of Hf in the perfect crystal", "shift_eV": {"r²SCAN": -0.45, "HSE06": -0.48, "PBEsol": -0.43}, "agreement_between_methods": "The three methods agree on the sign. They span 0.05 eV, or 11% of their mean size.", "parts_in_r²SCAN_eV": {"initial_state": -0.4, "screening": -0.05}, "alignment_and_images_included_in_r²SCAN_eV": -0.23, "reference_sites_in_r²SCAN": [{"neighbours": "7 O at 2.04 to 2.25 Å", "Bader_charge_e": 2.66}]}], "structure_in_r²SCAN": {"shape": "One O lies between the sites, with 2 Zr at 2.00 to 2.21 Å, 1 Hf at 2.01 Å and 4 O at 2.36 to 2.57 Å. One O lies between the sites, with 2 Zr at 2.02 to 2.06 Å, 1 Hf at 2.21 Å and 4 O at 2.40 to 2.56 Å. One Si lies on a 7-fold site of Hf, with 4 O at 1.66 to 1.70 Å. One O lies between the sites, with 1 Si at 1.66 Å, 1 Hf at 2.18 Å, 1 Zr at 2.24 Å and 6 O at 2.44 to 2.61 Å. A 3-fold site of O is empty, 1.12 Å from the O, 3.89 Å from the O and 2.10 Å from the Si. A 3-fold site of O is empty, 3.70 Å from the O, 1.12 Å from the O and 2.14 Å from the Si. The two empty sites are 2.81 Å apart. The empty site of O is of kind 3 of 4, which has 2 Hf at 2.04 to 2.13 Å and 1 Zr at 2.17 Å in the perfect crystal. The empty site of O is of kind 4 of 4, which has 2 Zr at 2.03 to 2.16 Å and 1 Hf at 2.13 Å in the perfect crystal.", "largest_force_eV_per_Å": 0.03, "triplet_above_the_closed_shell_at_this_structure_and_k_point_eV": 4.28, "nearest_and_most_shifted_atoms": {"columns": "atom, x, y and z (Å from the defect's middle), Bader charge (e), and initial-state shift (eV; Hf 4f, O 1s, Si 2p and Zr 3d) from its own site in the perfect crystal, or for one of the defect's own atoms from its reference", "rows": ["O1 0.810 -0.792 -2.103 -1.26 -0.99", "O2 -0.627 0.127 2.391 -1.27 -0.84", "Si3 -0.936 0.826 -0.549 +3.17 -0.52", "O4 0.343 0.040 0.158 -1.48 -0.55", "O5 -1.770 -0.461 -1.219 -1.51 +0.18", "O6 -0.176 1.809 -1.693 -1.52 +0.04", "O7 -1.997 1.705 0.448 -1.51 -0.07", "Hf8 1.583 -1.647 -0.453 +2.67 -0.13", "Zr9 1.377 0.818 -3.153 +2.66 -0.39", "Zr10 -1.280 -1.778 2.182 +2.64 -0.14", "Zr11 1.256 0.874 2.023 +2.65 -0.48", "Hf12 -0.868 0.830 4.471 +2.65 -0.40", "Zr13 -1.043 -1.653 -2.951 +2.68 -0.17", "O14 0.028 -2.988 -1.716 -1.31 -0.49", "O15 -0.367 -0.095 -4.059 -1.29 -0.46", "O16 -1.831 -0.952 4.170 -1.30 -0.35", "O17 0.446 2.449 0.864 -1.30 -0.75", "O18 0.167 2.363 3.351 -1.33 -0.54", "O19 -2.740 2.102 -1.952 -1.28 -0.78", "Zr20 -3.880 0.875 -3.053 +2.65 -0.49"]}, "references": {"Si_Hf(0)": "One Si lies between the sites, with 4 O at 1.62 to 1.71 Å and 1 Zr at 2.93 Å. A 7-fold site of Hf is empty, 1.30 Å from the Si."}, "primitive_cell_Å": ["0.0000 5.0511 0.0000", "-0.0077 0.0000 5.0781", "5.2654 0.0000 -0.0080"], "supercell_matrix": [[-2, 1, -1], [1, -2, -1], [-1, -2, 1]], "nearest_image_Å": 12.5}, "run_times": ["r²SCAN relaxation in VASP, with core levels and a triplet's single point, 2 runs (144 to 145 atoms): 695 to 950 s each on 16 vCPUs (AMD EPYC).", "r²SCAN relaxation of the perfect cell in VASP, with core levels (144 atoms): 748 s on 16 vCPUs (AMD EPYC).", "r²SCAN single point in VASP, and its Bader charges in critic2, 3 runs (144 to 145 atoms): 155 to 243 s each on 16 vCPUs (AMD EPYC, Intel Xeon).", "r²SCAN single points without a core hole and with each, in VASP, from a semilocal warm-up, 4 runs (144 to 145 atoms): 381 to 1,071 s each on 16 vCPUs (AMD EPYC, Intel Xeon).", "HSE06 single point without a core hole, in VASP, from a semilocal warm-up, 3 runs (144 to 145 atoms): 1,175 to 1,276 s each on 16 vCPUs (AMD EPYC, Intel Xeon).", "HSE06 single point with a core hole, in VASP, from a semilocal warm-up, 9 runs (144 to 145 atoms): 953 to 2,207 s each on 16 vCPUs (AMD EPYC, Intel Xeon).", "PBEsol single points without a core hole and with each, in VASP, from a semilocal warm-up, 4 runs (144 to 145 atoms): 208 to 459 s each on 16 vCPUs (AMD EPYC, Intel Xeon).", "PBEsol single point without a core hole, in VASP, from a semilocal warm-up (144 atoms): 122 s on 16 vCPUs (AMD EPYC)."]}